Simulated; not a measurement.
{"formula": "NaTcBr5", "space_group": "C2/c", "property": "relaxed structure and formation energy", "method": {"name": "r²SCAN+rVV10", "program": "dft"}, "notes": ["The hull is built from a list of measured and predicted phases of these elements, in the same method. Most of those were relaxed by a learned potential and then loosely by DFT, which in a few left the potential's cell as it was.", "In our tests the cohesive energies of 22 transition metals missed by 0.4 eV per atom on average, and a compound carries its elements' errors in proportion.", "The density takes Tc's mass number as 98.", "A label such as Br1 counts that element's sites, in the structure's order.", "The formation energy is relative to bcc Na, hcp Tc and solid Br₂.", "Our list of phases has no other structure of this formula, so none was compared.", "Technetium has no stable isotope, so this crystal is radioactive.", "Its gap is called direct or indirect in the zone of the magnetic cell, which is twice as large as the crystal's primitive cell and folds its bands.", "Without a U, the gap in r²SCAN+rVV10 of a compound with moments on an open d shell can be several times too narrow.", "r²SCAN+rVV10 can choose the wrong magnetic order, or give one to a crystal that really has none."], "caution": "Some of these results are doubtful; see the notes after them.", "structure": {"cell": {"a": 7.815, "b": 11.647, "c": 9.187, "beta": 107.39}, "sites": [["Na", "4e", 0, 0.4086, 0.25], ["Tc", "4a", 0, 0, 0], ["Br", "4e", 0, 0.0989, 0.25], ["Br", "8f", 0.1368, 0.1801, 0.626], ["Br", "8f", 0.1945, 0.4164, 0.9658]], "relaxed_in": "r²SCAN+rVV10", "before_relaxation": {"source": "a calculated one from the Alexandria database", "space_group": "C2/c", "cell": {"a": 7.565, "b": 13.974, "c": 9.417, "beta": 103.52}, "sites": [["Na", "4e", 0, 0.4542, 0.25], ["Tc", "4a", 0, 0, 0], ["Br", "4e", 0, 0.079, 0.25], ["Br", "8f", 0.16, 0.1477, 0.612], ["Br", "8f", 0.1994, 0.4166, 0.9849]]}}, "values": {"formation_energy_eV_per_atom": -0.878, "energy_above_hull_meV_per_atom": 40, "cohesive_energy_eV_per_atom": 3.05, "band_gap_eV": 1.04, "gap_is_direct": false, "least_direct_gap_eV": 1.19, "density_g_per_cm3": 4.33, "volume_Å3_per_atom": 28.5, "magnetic_order": "antiferromagnetic", "kind_of_order_is_decided_in_this_method": true, "net_moment_μB_per_formula_unit": 0.0, "dimensions_of_bonding": 3, "is_polar": false, "nearest_neighbours_Å": {"Tc–Br": 2.48, "Na–Br": 2.91}, "neighbours": {"Na": "7 Br (4 at 2.91 to 2.93 and 3 at 3.39 to 3.61 Å) [2 more Br at 4.24 Å]", "Tc": "6 Br (2 at 2.48, 2 at 2.51 and 2 at 2.57 Å) [TcBr₆ octahedron, angles 86 to 94°]", "Br1": "2 Tc at 2.57 Å (127° apart) and 1 Na at 3.61 Å", "Br2": "1 Tc at 2.48 Å and 1 Na at 2.91 Å", "Br3": "1 Tc at 2.51 Å and 2 Na at 2.93 and 3.39 Å"}, "lowest_mixture_of_other_formulas": [{"formula": "TcBr4", "space_group": "Pbca", "share_of_atoms": 0.714, "formation_energy_eV_per_atom": -0.566, "structure_is_from": "the Materials Project"}, {"formula": "NaBr", "space_group": "Fm-3m", "share_of_atoms": 0.286, "formation_energy_eV_per_atom": -1.8, "structure_is_from": "the Materials Project"}], "energy_above_that_mixture_meV_per_atom": 40}, "notes_on_the_results": {"notes": ["DFT reaches this structure both by itself and after a learned potential has taken the relaxation's first steps. No distortion of lower symmetry was looked for, except any that an order of spins or orbitals brings, so the crystal may be unstable against one.", "The crystal's relaxation moved far from the starting structure.", "Through its 7 Br, Na shares edges with 2 Na and 2 Tc, and corners with 4 Tc. Through its 6 Br, Tc shares edges with 2 Na, and corners with 4 Na and 2 Tc (Tc–Br–Tc 127°).", "The crystal's strongest bonds, judged by their lengths, formed layers before its relaxation, and now form a three-dimensional network. A bond that joins them, Na–Br, has shortened from 5.24 to 3.61 Å."], "on_the_method": {"known_error": "On compounds with a large volume per atom in our tests, it missed measured formation enthalpies by 0.06 eV per atom and volumes by 1.7% on average. Its competing phases and elements may have used any of our builds. Put on one zero, their energies agreed within 0.13 meV per atom in nine of ten, but about one magnetic run in fifty ended in another state."}}, "run_times": {"relaxation_and_ground_state": ["The learned potential PET-MAD, first guess at the structure, which DFT may not use (14 atoms): 15 s on 4 vCPUs (AMD EPYC).", "r²SCAN+rVV10 single point, 3 runs (14 atoms): from 15 s (30 k-points, light settings) to 33 s (24 k-points, spin-polarised) on 4 vCPUs (Intel Xeon), summing to 73 s.", "r²SCAN+rVV10 single point, 18 runs (spin-polarised): from 8 s (14 atoms, 48 k-points, light settings) to 31 s (56 atoms, 12 k-points, light settings) on 16 vCPUs (Intel Xeon), summing to 5.0 min.", "r²SCAN+rVV10 relaxation, 6 runs (spin-polarised): from 9 s (14 atoms, 24 k-points, 2 steps) to 80 s (28 atoms, 48 k-points, 5 steps) on 16 vCPUs, summing to 2.8 min.", "r²SCAN+rVV10 single point with band energies, 3 runs (28 atoms, 48 k-points, spin-polarised): from 37 s (bands at 10 k-points) to 90 s (bands at 62 k-points) on 16 vCPUs (Intel Xeon), summing to 3.5 min.", "Together these used 3.1 vCPU-hours."]}}